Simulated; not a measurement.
{"formula": "TlCd(NO2)3", "space_group": "R3", "property": "refractive index and optical absorption", "method": {"name": "r²SCAN by independent particles, moved to HSE06's gap, without excitons, local fields, phonons or spin–orbit coupling", "program": "dft", "known_error": "In our tests on 54 crystals with direct gaps over 1.2 eV, it missed the refractive index measured below the gap by 3% on average, while Abbe numbers were about a quarter too high, and absorption near the edge was often only half the measured."}, "notes": ["If p, d or f levels of Tl form a band edge, spin–orbit coupling mixes them, which can brighten a weak or forbidden transition, though not one that parity forbids.", "The nitrite ion also absorbs light near 3.5 eV, by an excitation within the ion, which a band gap leaves out (in water at 354 nm: Holliman et al., 2017, Sci. Rep. 7, 11105).", "The onsets share the error of HSE06's gap. In our tests on 56 compounds of Tl, Pb or Bi, HSE06 without spin–orbit coupling missed the measured gap by 0.5 eV on average, and was usually too wide.", "Coordinates of k are in the reciprocal axes of the conventional cell.", "The remaining notes are on the crystal's structure and ground state.", "The gap of an oxide of Zn, Cd, In or tetravalent Sn in r²SCAN is often half the real one.", "With spin–orbit coupling a gap in r²SCAN is usually too narrow, so it needn't be nearer the real one than the gap without."], "caution": "Some of these results are doubtful; see the notes after them.", "values": {"refractive_index_at_long_wavelengths": 1.83, "electronic_permittivity": 3.35, "refractive_index_at_589_nm": 1.87, "refractive_index_at_589_nm_by_polarisation": {"across c": 1.87, "along c": 1.88}, "birefringence_at_long_wavelengths": 0.004, "birefringence_at_589_nm": 0.007, "abbe_number": 26, "onset_of_direct_absorption_at_1_per_μm_eV": 3.93, "onset_above_band_gap_eV": 0.07, "onset_of_direct_absorption_at_10_per_μm_eV": 4.87, "direct_absorption_at_589_nm_per_μm": 0, "efficiency_of_an_ideal_solar_cell_0.5_μm_thick_by_direct_absorption_percent": 0.1}, "structure": {"cell": {"a": 7.615, "c": 9.151}, "sites": [["Tl", "3a", 0, 0, 0], ["Cd", "3a", 0, 0, 0.4758], ["N", "9b", 0.1699, 0.7814, 0.32], ["O", "9b", 0.0013, 0.7671, 0.2945], ["O", "9b", 0.1119, 0.3764, 0.4265]], "relaxed_in": "r²SCAN", "starting_structure": "a calculated one from the Materials Project"}, "ground_state": {"method": "r²SCAN", "program": "dft", "energy_above_hull_meV_per_atom": 106, "magnetic_order": "none"}, "notes_on_the_results": {"notes": ["Every transition is moved up by 1.39 eV, which makes the least direct gap 3.89 eV, as in HSE06. The band gap in HSE06 is 3.85 eV, and without phonons nothing is absorbed between the two.", "The transition across r²SCAN's least direct gap, at a point near k = (0.06, 0, 0.15), is weak: its Kane energy 2|p|²/m is 0.04 eV, as a mean over polarisations (0.01 across c and 0.09 along c). The first transition at that point whose mean Kane energy is 1 eV or more lies 2.55 eV higher.", "The polarisations' onsets lie close together: their spread, from where one reaches 1 per μm to where all do, is 0.06 eV.", "Up to 11 eV, the mean ε₂, smoothed, has peaks of 2.9 at 5.6 eV, 6.4 at 6.5 eV and 3.5 at 8.3 eV.", "Spin–orbit coupling, which is left out, narrows the least direct gap by 0.20 eV, and may move the onsets by as much.", "The remaining notes are on the crystal's structure and ground state.", "Learned potentials relaxed some other structures of this formula and put them higher, and DFT didn't calculate them, so one may still be lower."]}, "run_times": {"this_property": ["HSE06 single point with band energies (11 atoms, 54 k-points, bands at 4 k-points): 29 s on 16 vCPUs (AMD EPYC).", "r²SCAN single point with independent-particle optics, 2 runs (11 atoms, 108 k-points): 13 s (1 k-point for the optics, 17 empty bands) and 7.7 min (34 empty bands) on 4 vCPUs (AMD EPYC).", "Together these used 40 vCPU-minutes."]}}